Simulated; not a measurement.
{"formula": "SrEuBr2F2", "space_group": "P4mm", "property": "orbital make-up of the electronic states", "method": {"name": "r²SCAN+rVV10, with Löwdin's projections of the states", "program": "our DFT code", "known_error": "In our tests on 61 crystals, our DFT code and VASP agreed within 0.05 eV on a centre and 1 point on a share nine times in ten, but another choice of orbitals often changes a share by 10 to 60% of itself, and typically moves a centre by 0.1 eV, or by 0.3 for an early metal's d and 0.7 for a metal's p."}, "notes": ["Our DFT code projects the states on free atoms' orbitals, made orthogonal by Löwdin's method, and our own script averages over energy, so counts and shares are approximate.", "A shell's centre is the mean energy of the middle 80% of its filled states, over all its element's atoms, and its marks are the means around their 10% and 90% points. Its count includes its share of the bonds, so a formally empty shell has one too.", "What a shell has below the lowest energy that is counted, as in the 2s bands of N, O and F, is left out, so its count can be short.", "Energies are from the valence-band top, and states are counted down to −12 eV. A shell may have gaps between its marks, so its centre is a mean and needn't be a level. Weight in a distant band can pull a mark far out, and the centre too.", "The shares of the highest filled and the lowest empty state are means over any states that are degenerate with them. Those within 0.3 eV can differ, since a flatter band nearby can outweigh that state.", "The rest of the states lies in shells that aren't named, such as most elements' outer s, or in no orbital, as between the atoms. Most metals' empty p shells aren't projected on, so their neighbours' counts and shares take in part of that weight.", "The empty d shell of Sr is projected on for the shares, and not for the counts.", "The d shells of Sr and Eu are wide enough to take in part of the neighbours' states, so their weight in the filled states can be too high.", "These states are calculated without spin–orbit coupling, which would split Br 4p and Eu 4f.", "The remaining notes are on the crystal's structure and ground state.", "r²SCAN can make the volume of a compound of divalent Eu 5% too small.", "r²SCAN puts europium's filled 4f states too high, so the real gap may be much wider than r²SCAN's.", "r²SCAN+rVV10 can choose the wrong magnetic order, or give one to a crystal that really has none."], "caution": "The crystal's structure or ground state is in some doubt; see the notes after the results.", "values": {"filled_shells": {"Eu 5d": {"electrons_per_atom": 0.8, "centre_eV": -6.45, "lower_mark_eV": -7.9, "upper_mark_eV": -4.1}, "Eu 4f": {"electrons_per_atom": 7.0, "centre_eV": -0.1, "lower_mark_eV": -0.2, "upper_mark_eV": 0.0}, "Br 4p": {"electrons_per_atom": 5.5, "centre_eV": -5.12, "lower_mark_eV": -6.3, "upper_mark_eV": -4.4}, "F 2p": {"electrons_per_atom": 5.7, "centre_eV": -7.46, "lower_mark_eV": -8.0, "upper_mark_eV": -6.7}}, "shares_within_0.3_eV_of_the_valence_band_top_percent": {"Eu 4f": 99}, "shares_within_0.3_eV_of_the_conduction_band_bottom_percent": {"Eu 5d": 48, "Sr 4d": 28, "Eu 4f": 5, "F 2p": 1, "Br 4p": 1, "the rest": 18}, "shares_of_the_highest_filled_state_percent": {"Eu 4f": 99, "F 2p": 1}, "shares_of_the_lowest_empty_state_percent": {"Eu 5d": 46, "Sr 4d": 29, "Eu 4f": 7, "the rest": 18}, "other_spins_edge_below_the_valence_band_top_eV": 4.17, "other_spins_edge_above_the_conduction_band_bottom_eV": 0.18, "top_and_bottom_have_opposite_spins": false}, "structure": {"cell": {"a": 4.182, "c": 7.281}, "sites": [["Sr", "1a", 0, 0, 0], ["Eu", "1b", 0.5, 0.5, 0.3761], ["Br", "1a", 0, 0, 0.5352], ["Br", "1b", 0.5, 0.5, 0.8314], ["F", "2c", 0.5, 0, 0.1858]], "relaxed_in": "r²SCAN+rVV10", "starting_structure": "a calculated one, made by putting other elements into a structure from the Materials Project or the Crystallography Open Database and relaxing it with the learned potential PET-OMat"}, "ground_state": {"method": "r²SCAN+rVV10", "program": "our DFT code", "energy_above_hull_meV_per_atom": 0, "magnetic_order": "ferromagnetic", "kind_of_order_is_decided_in_this_method": false}, "notes_on_the_results": {"notes": ["The remaining notes are on the crystal's structure and ground state.", "The crystal's relaxation moved far from the starting structure.", "The crystal's strongest bonds, judged by their lengths, formed layers before its relaxation, and now form a three-dimensional network.", "The magnetic order is undecided, since the lowest states are too close to rank with confidence.", "The gap depends on the order: in r²SCAN+rVV10 and on the same k-points, another state, with opposed spins and no net moment, has a gap that is 0.12 eV wider."]}, "run_times": {"this_property": ["Our DFT code, r²SCAN+rVV10 single point with density of states, 2 runs (6 atoms, 144 k-points, 1,352-point k-mesh for the density of states, spin-polarised): 22 to 25 s each on 16 vCPUs (AMD EPYC).", "Of these, the runs added for the analysis of the shells (methods run: r²SCAN+rVV10) used 6.7 vCPU-minutes.", "Of these, the runs added for the analysis of the band edges (methods run: r²SCAN+rVV10) used 5.9 vCPU-minutes.", "A calculation may also rest on runs that weren't added for it."]}}